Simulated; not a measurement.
{"formula": "BaAg2GeAs", "space_group": "I4mm", "property": "optical response and colour of a metal", "method": {"name": "r²SCAN", "program": "dft", "known_error": "In our tests on 21 metals, its reflectance near 633 nm missed the measured one by 4 percentage points in the median, but by 19 to 28 in copper, TiN and AuAl₂, and in an earlier test by 38 in VN."}, "notes": ["The spectrum is that of independent particles, without local fields or spin–orbit coupling. The free electrons' damping isn't calculated, but taken as 0.1 eV. The transitions between bands are smeared by 0.1 eV, and their lifetimes, which would smooth peaks and dips, are left out.", "A reflectance is a flat surface's at normal incidence, and the colour is that of its mirror reflection in daylight. They and ε are means over polarisations. The film is free-standing and has that mean ε, and the sunlight is AM1.5G. The sphere is far smaller than the wavelength, and a value for a range is a mean over photon energy.", "r²SCAN puts the filled d bands of Ag too high, so any transitions from them begin too low, in a true metal by some tenths of an eV.", "The lowest plasmon is taken as the first energy at which ε₁ rises through zero with an ε₂ under 2, or under 5 if that zero is sharp. The strongest peak of energy loss can lie far higher. Over 8 eV ε₁ often grazes zero, so the plasmon can be many eV wide, and another zero could have counted. Its energy hasn't been tested against measurement."], "values": {"unscreened_plasma_energy_of_free_electrons_eV": 4.03, "least_unscreened_plasma_energy_over_polarisations_eV": 3.82, "polarisation_of_plasmon_and_onset": "none, as they are those of the mean ε", "lowest_plasmon_eV": 11.87, "interband_onset_eV": null, "reflectance_percent": {"450 nm": 41, "550 nm": 40, "633 nm": 40, "650 nm": 40}, "permittivity_at_633_nm": {"ε1": 1.8, "ε2": 13}, "interband_ε2": {"0.5 eV": 8.3, "0.75 eV": 7.9, "1 eV": 7.9, "1.25 eV": 9.8, "1.5 eV": 15, "2 eV": 12, "3 eV": 9.2, "5 eV": 8.2}, "colour_CIELAB": {"L*": 70, "a*": -1, "b*": 0, "C*": 1}, "sunlight_absorbed_by_an_opaque_piece_percent": 55, "daylight_through_a_10_nm_film_percent": 38, "width_of_hyperbolic_range_eV": 0.01, "absorption_of_a_small_sphere_in_water_um2_per_um3": {"400 to 700 nm": 15, "700 to 1350 nm": 9.9}, "mean_interband_ε2_from_800_to_2500_nm": 9.4}, "structure": {"cell": {"a": 4.603, "c": 10.97}, "sites": [["Ba", "2a", 0, 0, 0], ["Ag", "4b", 0, 0.5, 0.2497], ["Ge", "2a", 0, 0, 0.6289], ["As", "2a", 0, 0, 0.4012]], "relaxed_in": "r²SCAN", "starting_structure": "a calculated one from the Open Quantum Materials Database"}, "ground_state": {"method": "r²SCAN", "program": "dft", "energy_above_hull_meV_per_atom": 62, "magnetic_order": "none"}, "notes_on_the_results": {"notes": ["The free electrons' plasma energy is 4.03 eV (4.1 across c and 3.8 along c). The mean ε₁ first rises through zero at 0.99 eV, but with an ε₂ of 9.5 that is too damped to count as a plasmon. The lowest zero that is sharp, or has little loss, is the plasmon at 11.87 eV.", "Up to 8 eV, the mean ε₂ of the transitions between bands has a local peak of 16 at 1.6 eV. It is already over 1 at 0.3 eV, the lowest energy that is looked at, so no onset is given. A clear window, in which it stays under 1 just above the plasmon, is looked for only where the plasmon lies under 5 eV.", "At 633 nm, by axis, ε is 5.7 + 6.9i across c and −5.9 + 26i along c. Depending on the polarisation, it reflects 29% across c and 62% along c, a contrast of 33 points.", "Between 0.5 and 5 eV, a small sphere of it in water absorbs with its most prominent peak at 1.16 eV, where its cross-section for each volume is 15 μm² per μm³ and ε is −2.3 + 5.8i for the polarisation that absorbs most. By 5 eV that cross-section has risen further, to 63. The sphere's plasmon needs ε₁ near −3.5 and a small ε₂.", "From 1.73 eV to 3.22 eV, ε₁ is negative for one polarisation and positive for another, and that is the widest of several such stretches. But to count as hyperbolic it has to be larger in size than ε₂ in both, and no such range is 0.05 eV wide. Within that stretch it comes nearest at 2.68 eV, where ε is 6.9 + 9.0i across c and −4.8 + 11i along c."]}, "run_times": {"this_property": ["r²SCAN single point with independent-particle optics (5 atoms, 512 k-points, 78 bands, k·p interpolation between the k-points): 68 s on 4 vCPUs (AMD EPYC)."]}}